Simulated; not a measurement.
{"formula": "LaMg2Ge2", "space_group": "I4/mmm", "property": "optical response and colour of a metal", "method": {"name": "r²SCAN", "program": "dft", "known_error": "In our tests on 21 metals, its reflectance near 633 nm missed the measured one by 4 percentage points in the median, but by 19 to 28 in copper, TiN and AuAl₂, and in an earlier test by 38 in VN."}, "notes": ["The spectrum is that of independent particles, without local fields or spin–orbit coupling. The free electrons' damping isn't calculated, but taken as 0.1 eV. The transitions between bands are smeared by 0.1 eV, and their lifetimes, which would smooth peaks and dips, are left out.", "A reflectance is a flat surface's at normal incidence, and the colour is that of its mirror reflection in daylight. They and ε are means over polarisations. The film is free-standing and has that mean ε, and the sunlight is AM1.5G. The sphere is far smaller than the wavelength, and a value for a range is a mean over photon energy. The dip is the lowest clear local minimum from 390 to 750 nm, and its place is only rough.", "r²SCAN misplaces the f levels of La, so the transitions from or to them are unreliable.", "The lowest plasmon is taken as the first energy at which ε₁ rises through zero with an ε₂ under 2, or under 5 if that zero is sharp. The strongest peak of energy loss can lie far higher. Over 8 eV ε₁ often grazes zero, so the plasmon can be many eV wide, and another zero could have counted. Its energy hasn't been tested against measurement."], "caution": "The crystal's structure or ground state is in some doubt; see the notes after the results.", "structure": {"cell": {"a": 4.368, "c": 11.748}, "sites": [["La", "2a", 0, 0, 0], ["Mg", "4d", 0, 0.5, 0.25], ["Ge", "4e", 0, 0, 0.3907]], "relaxed_in": "r²SCAN", "starting_structure": "a calculated one from the Alexandria database"}, "values": {"unscreened_plasma_energy_of_free_electrons_eV": 4.67, "least_unscreened_plasma_energy_over_polarisations_eV": 3.35, "polarisation_of_plasmon_and_onset": "along c", "lowest_plasmon_eV": 13.72, "interband_onset_eV": null, "reflectance_percent": {"450 nm": 48, "550 nm": 53, "633 nm": 53, "650 nm": 53}, "permittivity_at_633_nm": {"ε1": 5.6, "ε2": 20}, "dip_in_reflectance": {"wavelength_nm": 420, "reflectance_percent": 47}, "interband_ε2": {"0.5 eV": 27, "0.75 eV": 24, "1 eV": 19, "1.25 eV": 12, "1.5 eV": 11, "2 eV": 20, "3 eV": 14, "5 eV": 8.8}, "colour_CIELAB": {"L*": 78, "a*": -1, "b*": 4, "C*": 5}, "sunlight_absorbed_by_an_opaque_piece_percent": 46, "daylight_through_a_10_nm_film_percent": 24, "width_of_hyperbolic_range_eV": 0.16, "absorption_of_a_small_sphere_in_water_um2_per_um3": {"400 to 700 nm": 15, "700 to 1350 nm": 5.1}, "mean_interband_ε2_from_800_to_2500_nm": 18}, "ground_state": {"method": "r²SCAN", "program": "dft", "energy_above_hull_meV_per_atom": 18, "magnetic_order": "none"}, "notes_on_the_results": {"notes": ["The free electrons' plasma energy is 4.67 eV (3.4 across c and 6.6 along c). The plasmon is given for light polarised along c, where the crystal conducts best. With the transitions between bands, the lowest plasmon lies at 13.72 eV, where that polarisation's ε₁ rises through zero and ε₂, with the free electrons' part, is 0.19.", "Up to 8 eV, the mean ε₂ of the transitions between bands has local peaks of 20 at 2.0 eV and 9.3 at 5.1 eV. For light polarised along c, the ε₂ of the transitions between bands is already over 1 at 0.3 eV, the lowest energy that is looked at, so no onset is given. A clear window, in which it stays under 1 just above the plasmon, is looked for only where the plasmon lies under 5 eV.", "At 633 nm, by axis, ε is 11 + 23i across c and −5.6 + 14i along c. Depending on the polarisation, it reflects 51% across c and 58% along c, a contrast of 7 points.", "Between 0.5 and 5 eV, a small sphere of it in water absorbs with its most prominent peak at 4.60 eV, where its cross-section for each volume is 69 μm² per μm³ and ε is −3.4 + 6.8i for the polarisation that absorbs most. The sphere's plasmon needs ε₁ near −3.5 and a small ε₂.", "From 1.36 eV to 1.52 eV the crystal is hyperbolic: ε₁ is negative for one polarisation and positive for another, and in both larger in size than ε₂. The loss matters least at 1.43 eV, where ε is 12 + 10i across c and −18 + 15i along c. Its lower end is set by the positive ε₁, and just beyond it ε is 10 + 10i across c. Its upper end is set by the negative ε₁, and just beyond it ε is −14 + 14i along c.", "The remaining notes are on the crystal's structure and ground state.", "Learned potentials relaxed some other structures of this formula and put them higher, and DFT didn't calculate them, so one may still be lower."]}, "run_times": {"this_property": ["r²SCAN single point with independent-particle optics (5 atoms, 512 k-points, 45 empty bands): 3.7 min on 4 vCPUs (AMD EPYC)."]}}